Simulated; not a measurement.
{"material": "amorphous Ta₀.₉La₀.₁O₂.₄ on monolayer MoS₂", "family": "amorphous insulators on monolayer channels", "design": {"channel": "MoS2", "host": "Ta", "guest": "La", "share": 0.1, "nitrogen": 0}, "what": "one periodic stack of amorphous Ta₀.₉La₀.₁O₂.₄ and monolayer MoS₂, with two interfaces", "formula": "La3Mo12Ta27H8O76S24", "method": "A stack is periodic, with one perfect trigonal prismatic sheet of 12 formula units between the two faces of a film of the insulator. The film was melted and quenched alone by the learned potential PET-MAD, with every mass set to 25 u, and four hydrogens on each face, which extra anions balance (two H₂O in an oxide). Restraints kept it within 21 Å, the anions apart, and each hydrogen on an anion near its face. That potential, with D3's dispersion, laid the sheet on the film and set the stack's height. Then r²SCAN+rVV10 relaxed its atoms for up to about eight steps at Γ, and r²SCAN at one other k-point lined up the sheet and the film's middle by the potentials at their atoms. The insulator's edges are medians over 6 cells of the glass alone, which PET-MAD quenched and r²SCAN relaxed. They are from PBE0 with 1/ε∞ of exact exchange, in one snapshot of PET-MAD's zero-point and 300 K vibrations. The sheet is cut from the 2H crystal, as r²SCAN+rVV10 relaxes that. Its edges are the free sheet's in HSE06, each moved as spin–orbit coupling moves r²SCAN's. The code is our DFT code, but for the crystal, the spin–orbit shifts and the glass's ε∞, which are VASP's.", "check_against_measurements": {"summary": "This method failed its check, against 20 barriers for holes by photoemission on MoS₂ and WS₂ of one or more layers. A change of insulator was 1.31 eV off (root mean square), where 0.5 was allowed and predicting no change gives 1.28. The values were 1.0 eV off, and the worst, one each of TiO₂ and ZnO, 2.5 eV. Three changes of channel on silica were 0.95 eV off, against 0.57. Six conduction edges by internal photoemission were from 0.4 eV too low to 1.4 eV too high. These figures are from before hydrogen was tethered to the anions in the melt. The channel's gap, which the barrier for electrons subtracts, is unchecked, as are the density, the permittivity and the bonds.", "properties": {}}, "caveats": ["The barriers rest on the dipoles of the film's faces, which the potential and the assumed amount of hydrogen set, and the standard errors leave that out. The potential feels no long-range field, and nothing keeps a film unpolarised. So a stack's barriers are for the film's middle, between faces whose own can differ by 2 eV. An insulator that is grown on a sheet may meet it quite differently, and its screening of the sheet's gap isn't included.", "A stack has a gap if r²SCAN gives it over 0.3 eV at its one k-point. The others are averaged in, and the mean is unsound if they are the majority.", "By our own rule, a cell is partly crystallised if its cations' strongest Bragg peak is over half a perfect crystal's. Glassy ones have 0.15 to 0.4 of it, and some lie between.", "The hybrid's gaps of these glasses can miss those of real films by about 2 eV either way. Silica's is 9.9 eV against a measured 8.9 (Afanas'ev and Stesmans, 2000).", "The quick quench leaves defects in some films, such as molecules of water, or silicon with under four anions."], "this_stack": {"electron_barrier_ev": 1.251, "hole_barrier_ev": 2.233, "r2scan_gap_at_one_k_point_ev": 2.118}, "mean_of_all_stacks": {"electron_barrier_ev": 1.237, "hole_barrier_ev": 2.247, "percent_with_a_gap": 100.0}, "partly_crystallised": false, "strongest_bragg_peak_of_the_cations": 0.215, "closest_pair_across_without_hydrogen": {"atoms": "S–O", "angstrom": 2.76}, "hydrogens_on_no_anion": 0, "oxygens_with_two_or_more_hydrogens": 1, "quench_ps": 15.0, "structure_from_learned_potential": {"lattice_angstrom": [[11.0, 0.0, 0.0], [-5.5, 9.526, 0.0], [0.0, 0.0, 23.972]], "sites_fractional": [["Mo", 0.1653, 0.6504, 0.0657], ["S", 0.8336, 0.3192, 0.0021], ["S", 0.8341, 0.3196, 0.1306], ["Mo", 0.3331, 0.9843, 0.0655], ["S", 0.999, 0.6501, 0.0009], ["S", 0.0002, 0.6518, 0.1309], ["Mo", 0.1665, 0.1496, 0.0666], ["S", 0.8331, 0.816, 0.0006], ["S", 0.8334, 0.8174, 0.1305], ["Mo", 0.3327, 0.4833, 0.0659], ["S", 0.0018, 0.1513, 0.0014], ["S", 0.9984, 0.1489, 0.1307], ["Mo", 0.4981, 0.8152, 0.0645], ["S", 0.1655, 0.4838, 0.0013], ["S", 0.1671, 0.4856, 0.1309], ["Mo", 0.5002, 0.3173, 0.0667], ["S", 0.1659, 0.9838, 0.0011], ["S", 0.1664, 0.983, 0.1309], ["Mo", 0.6665, 0.6501, 0.066], ["S", 0.3332, 0.3154, 0.0021], ["S", 0.3329, 0.3171, 0.1313], ["Mo", 0.8336, 0.9828, 0.0652], ["S", 0.5, 0.6492, 0.0008], ["S", 0.4998, 0.6511, 0.1304], ["Mo", 0.6659, 0.1505, 0.0661], ["S", 0.3315, 0.8167, 0.0002], ["S", 0.3333, 0.8179, 0.13], ["Mo", 0.8333, 0.4862, 0.0664], ["S", 0.5009, 0.1523, 0.0012], ["S", 0.4997, 0.1503, 0.1312], ["Mo", 0.9998, 0.8166, 0.0658], ["S", 0.666, 0.4837, 0.0014], ["S", 0.6664, 0.4849, 0.1314], ["Mo", 0.0008, 0.3178, 0.0664], ["S", 0.6667, 0.9845, 0.0005], ["S", 0.664, 0.9794, 0.1288], ["O", 0.1384, 0.8954, 0.482], ["O", 0.9146, 0.0761, 0.6729], ["Ta", 0.4235, 0.12, 0.356], ["O", 0.899, 0.4036, 0.3961], ["Ta", 0.0972, 0.9937, 0.4249], ["O", 0.9676, 0.3177, 0.51], ["O", 0.5113, 0.3607, 0.855], ["Ta", 0.4733, 0.1816, 0.8313], ["Ta", 0.8373, 0.2086, 0.8184], ["La", 0.7614, 0.6491, 0.5075], ["O", 0.3626, 0.7155, 0.7616], ["O", 0.8863, 0.5243, 0.5581], ["O", 0.5769, 0.3974, 0.4964], ["O", 0.9899, 0.1977, 0.7799], ["O", 0.4422, 0.1839, 0.4426], ["Ta", 0.415, 0.4717, 0.8458], ["O", 0.6375, 0.1779, 0.8276], ["O", 0.3668, 0.2097, 0.5639], ["O", 0.8664, 0.2638, 0.6148], ["O", 0.5502, 0.6659, 0.8334], ["Ta", 0.1181, 0.5517, 0.3939], ["O", 0.7179, 0.559, 0.6143], ["O", 0.8131, 0.1773, 0.3319], ["O", 0.4157, 0.0056, 0.6668], ["O", 0.4343, 0.4974, 0.6063], ["O", 0.2037, 0.3489, 0.6822], ["Ta", 0.278, 0.0131, 0.7023], ["Ta", 0.8287, 0.3327, 0.5539], ["O", 0.7286, 0.5491, 0.41], ["Ta", 0.9465, 0.6854, 0.6206], ["O", 0.1491, 0.1628, 0.4625], ["O", 0.6245, 0.7933, 0.4301], ["O", 0.1666, 0.5416, 0.3191], ["O", 0.5079, 0.5847, 0.7119], ["O", 0.1604, 0.2712, 0.5687], ["Ta", 0.3091, 0.5496, 0.7175], ["O", 0.1234, 0.3902, 0.4184], ["O", 0.2972, 0.4893, 0.5033], ["Ta", 0.7427, 0.2085, 0.4069], ["O", 0.4757, 0.3291, 0.6667], ["O", 0.8369, 0.8182, 0.7909], ["O", 0.1147, 0.5194, 0.7441], ["Ta", 0.4945, 0.1836, 0.5216], ["O", 0.2139, 0.8777, 0.7662], ["Ta", 0.9769, 0.8097, 0.7451], ["O", 0.7753, 0.6294, 0.3019], ["O", 0.8375, 0.4242, 0.2793], ["Ta", 0.4477, 0.6806, 0.584], ["O", 0.3137, 0.6274, 0.6462], ["O", 0.903, 0.4036, 0.8182], ["O", 0.3957, 0.9877, 0.5218], ["Ta", 0.2222, 0.7978, 0.5147], ["O", 0.6484, 0.3139, 0.3682], ["O", 0.9179, 0.7949, 0.5716], ["O", 0.0459, 0.3138, 0.2461], ["O", 0.9234, 0.2376, 0.8896], ["Ta", 0.8837, 0.446, 0.7386], ["O", 0.2319, 0.9926, 0.3755], ["O", 0.1333, 0.742, 0.5817], ["O", 0.996, 0.0294, 0.3677], ["O", 0.981, 0.6519, 0.7769], ["O", 0.4367, 0.0629, 0.2865], ["O", 0.2988, 0.4327, 0.784], ["O", 0.3748, 0.742, 0.5218], ["La", 0.6745, 0.0623, 0.6588], ["O", 0.0947, 0.8426, 0.6742], ["O", 0.6475, 0.8997, 0.7317], ["Ta", 0.8027, 0.9283, 0.3924], ["Ta", 0.8285, 0.523, 0.3462], ["O", 0.8066, 0.0828, 0.4297], ["Ta", 0.0655, 0.1625, 0.7144], ["O", 0.1217, 0.6433, 0.4663], ["O", 0.4589, 0.5068, 0.4191], ["Ta", 0.3096, 0.3033, 0.6156], ["O", 0.7363, 0.9996, 0.8388], ["O", 0.8411, 0.718, 0.6905], ["O", 0.3803, 0.7222, 0.262], ["O", 0.0129, 0.6492, 0.3631], ["Ta", 0.447, 0.6547, 0.4551], ["O", 0.8002, 0.2479, 0.7334], ["O", 0.7183, 0.8725, 0.3243], ["Ta", 0.617, 0.5074, 0.6808], ["Ta", 0.1349, 0.3207, 0.4915], ["O", 0.2097, 0.7084, 0.8615], ["La", 0.5576, 0.9365, 0.2852], ["O", 0.0842, 0.0147, 0.7514], ["O", 0.7227, 0.1255, 0.2269], ["O", 0.2135, 0.1296, 0.6648], ["O", 0.7006, 0.2376, 0.4819], ["O", 0.4133, 0.2874, 0.3532], ["O", 0.8967, 0.8493, 0.4398], ["O", 0.2369, 0.218, 0.8542], ["O", 0.3249, 0.4754, 0.9046], ["Ta", 0.19, 0.6987, 0.7891], ["O", 0.5582, 0.0563, 0.3827], ["Ta", 0.8613, 0.2697, 0.265], ["O", 0.584, 0.8413, 0.6128], ["O", 0.3975, 0.1497, 0.7607], ["O", 0.7126, 0.455, 0.735], ["Ta", 0.6783, 0.8398, 0.7969], ["Ta", 0.538, 0.389, 0.4173], ["O", 0.3264, 0.6774, 0.4064], ["O", 0.63, 0.2213, 0.5798], ["O", 0.5626, 0.6674, 0.5249], ["O", 0.357, 0.0313, 0.8773], ["O", 0.9408, 0.5315, 0.6688], ["H", 0.7461, 0.6989, 0.3045], ["H", 0.1185, 0.39, 0.2686], ["H", 0.3595, 0.6753, 0.2265], ["H", 0.2503, 0.6157, 0.2967], ["H", 0.9843, 0.3328, 0.902], ["H", 0.2154, 0.2025, 0.8936], ["H", 0.3123, 0.9293, 0.8793], ["H", 0.1504, 0.2016, 0.8366]]}, "structure_after_r2scan": {"lattice_angstrom": [[11.0, 0.0, 0.0], [-5.5, 9.526, 0.0], [0.0, 0.0, 23.972]], "sites_fractional": [["Mo", 0.1792, 0.6536, 0.0654], ["S", 0.8466, 0.3212, 0.0018], ["S", 0.8479, 0.322, 0.1312], ["Mo", 0.3469, 0.9874, 0.0652], ["S", 0.0123, 0.6531, 0.0003], ["S", 0.0142, 0.6547, 0.1312], ["Mo", 0.1797, 0.1527, 0.0662], ["S", 0.8465, 0.8191, 0.9998], ["S", 0.8462, 0.8201, 0.1304], ["Mo", 0.3459, 0.4862, 0.0651], ["S", 0.0147, 0.1543, 0.0007], ["S", 0.0116, 0.1512, 0.1307], ["Mo", 0.5123, 0.8189, 0.0638], ["S", 0.178, 0.4863, 0.0008], ["S", 0.1813, 0.4882, 0.1308], ["Mo", 0.5136, 0.3199, 0.0662], ["S", 0.1794, 0.9869, 0.0005], ["S", 0.1803, 0.9862, 0.1309], ["Mo", 0.6796, 0.6533, 0.0653], ["S", 0.3465, 0.3182, 0.001], ["S", 0.3464, 0.3204, 0.131], ["Mo", 0.8463, 0.9858, 0.0646], ["S", 0.5128, 0.6518, 0.9997], ["S", 0.5124, 0.6536, 0.1299], ["Mo", 0.6798, 0.1528, 0.0662], ["S", 0.3449, 0.8201, 0.9994], ["S", 0.3475, 0.8207, 0.1298], ["Mo", 0.8469, 0.4883, 0.0663], ["S", 0.5149, 0.1546, 0.0007], ["S", 0.513, 0.1526, 0.1311], ["Mo", 0.0132, 0.82, 0.0656], ["S", 0.6799, 0.4862, 0.0007], ["S", 0.6796, 0.4878, 0.1313], ["Mo", 0.0138, 0.3203, 0.0663], ["S", 0.6801, 0.9878, 0.9994], ["S", 0.6776, 0.9815, 0.1289], ["O", 0.1276, 0.8902, 0.483], ["O", 0.911, 0.0713, 0.6724], ["Ta", 0.4161, 0.1215, 0.3552], ["O", 0.8942, 0.4081, 0.396], ["Ta", 0.0913, 0.9923, 0.4255], ["O", 0.9635, 0.3164, 0.5109], ["O", 0.5065, 0.3565, 0.8553], ["Ta", 0.4704, 0.178, 0.8324], ["Ta", 0.8335, 0.2039, 0.8181], ["La", 0.7576, 0.6486, 0.5088], ["O", 0.3555, 0.7117, 0.7605], ["O", 0.8831, 0.5243, 0.5583], ["O", 0.5694, 0.3966, 0.4968], ["O", 0.9865, 0.1937, 0.7795], ["O", 0.4402, 0.1857, 0.4411], ["Ta", 0.4096, 0.4665, 0.8459], ["O", 0.634, 0.1735, 0.8279], ["O", 0.3619, 0.2059, 0.5635], ["O", 0.8598, 0.2624, 0.6154], ["O", 0.5464, 0.6607, 0.8327], ["Ta", 0.1126, 0.5522, 0.3946], ["O", 0.7143, 0.5573, 0.6148], ["O", 0.8096, 0.1871, 0.3296], ["O", 0.4124, 0.0019, 0.6682], ["O", 0.4316, 0.4924, 0.6058], ["O", 0.2001, 0.3438, 0.682], ["Ta", 0.2744, 0.0103, 0.703], ["Ta", 0.8245, 0.3321, 0.5539], ["O", 0.7264, 0.5492, 0.4121], ["Ta", 0.944, 0.6843, 0.6216], ["O", 0.1454, 0.1621, 0.4626], ["O", 0.6187, 0.7993, 0.431], ["O", 0.1634, 0.5452, 0.3198], ["O", 0.5016, 0.5806, 0.7112], ["O", 0.1552, 0.2693, 0.5687], ["Ta", 0.3015, 0.5442, 0.7178], ["O", 0.1162, 0.3886, 0.4184], ["O", 0.2934, 0.4889, 0.5038], ["Ta", 0.7387, 0.2114, 0.4049], ["O", 0.4698, 0.3239, 0.6669], ["O", 0.8356, 0.8171, 0.7919], ["O", 0.1086, 0.5138, 0.7438], ["Ta", 0.4914, 0.1842, 0.5205], ["O", 0.2069, 0.8722, 0.7668], ["Ta", 0.9738, 0.8064, 0.7462], ["O", 0.7753, 0.6414, 0.3057], ["O", 0.8357, 0.4321, 0.2792], ["Ta", 0.4403, 0.6754, 0.5844], ["O", 0.3042, 0.6176, 0.6453], ["O", 0.8981, 0.3996, 0.8175], ["O", 0.3913, 0.9875, 0.5188], ["Ta", 0.2176, 0.7982, 0.515], ["O", 0.6452, 0.3189, 0.3672], ["O", 0.9148, 0.7946, 0.5734], ["O", 0.039, 0.3138, 0.244], ["O", 0.9257, 0.2385, 0.8882], ["Ta", 0.8771, 0.4417, 0.7386], ["O", 0.2269, 0.9902, 0.3765], ["O", 0.1318, 0.7431, 0.5826], ["O", 0.9916, 0.0275, 0.3678], ["O", 0.9753, 0.646, 0.7769], ["O", 0.4285, 0.065, 0.2856], ["O", 0.2934, 0.4296, 0.7838], ["O", 0.3699, 0.7408, 0.5229], ["La", 0.6723, 0.0573, 0.6589], ["O", 0.0909, 0.8389, 0.675], ["O", 0.6464, 0.8979, 0.7336], ["Ta", 0.798, 0.9302, 0.3927], ["Ta", 0.8263, 0.5289, 0.3463], ["O", 0.8051, 0.0882, 0.428], ["Ta", 0.0618, 0.1579, 0.7141], ["O", 0.1175, 0.6425, 0.4672], ["O", 0.4571, 0.5104, 0.4192], ["Ta", 0.3038, 0.2987, 0.615], ["O", 0.7343, 0.9969, 0.8408], ["O", 0.8394, 0.7163, 0.6909], ["O", 0.3813, 0.725, 0.2634], ["O", 0.0108, 0.6534, 0.3643], ["Ta", 0.4428, 0.6562, 0.4555], ["O", 0.7964, 0.2427, 0.7338], ["O", 0.7146, 0.8759, 0.3245], ["Ta", 0.6098, 0.5028, 0.6804], ["Ta", 0.131, 0.3205, 0.4913], ["O", 0.2055, 0.7024, 0.8619], ["La", 0.5559, 0.9434, 0.2839], ["O", 0.0836, 0.0124, 0.7512], ["O", 0.7129, 0.1313, 0.2259], ["O", 0.2094, 0.1244, 0.664], ["O", 0.6983, 0.2401, 0.4809], ["O", 0.4076, 0.2892, 0.3534], ["O", 0.8895, 0.8503, 0.441], ["O", 0.2271, 0.2177, 0.8548], ["O", 0.3235, 0.4758, 0.9048], ["Ta", 0.1832, 0.693, 0.7898], ["O", 0.5538, 0.0603, 0.3809], ["Ta", 0.8563, 0.2773, 0.2617], ["O", 0.5756, 0.8353, 0.6143], ["O", 0.3921, 0.1441, 0.7619], ["O", 0.7062, 0.4501, 0.7347], ["Ta", 0.6759, 0.8368, 0.7987], ["Ta", 0.535, 0.391, 0.4172], ["O", 0.3208, 0.6778, 0.4074], ["O", 0.625, 0.219, 0.5787], ["O", 0.5574, 0.6655, 0.5249], ["O", 0.3508, 0.0297, 0.8783], ["O", 0.9374, 0.5285, 0.6691], ["H", 0.7451, 0.7103, 0.3029], ["H", 0.1138, 0.3862, 0.2668], ["H", 0.364, 0.6725, 0.2293], ["H", 0.2479, 0.6184, 0.2979], ["H", 0.9898, 0.3335, 0.9], ["H", 0.2043, 0.1996, 0.8941], ["H", 0.3122, 0.9289, 0.8825], ["H", 0.1416, 0.2044, 0.837]]}, "definitions": "The barrier for holes is the channel's valence edge less the insulator's, and that for electrons is the insulator's conduction edge less the channel's. By our own rule, the glass's valence edge passes over one filled level for every 20 anions, which in oxides usually puts it 0.2 to 0.7 eV under the highest, and with nitrogen can put it further. Its conduction edge passes over up to as many empty levels that are spread over fewer than ten atoms.", "run_times": ["r²SCAN and HSE06 on the channel in our DFT code, 2 runs (3 to 12 atoms): 8 to 30 s each on 16 vCPUs (AMD EPYC, Intel Xeon).", "melt, quench and vibrations of the glass with PET-MAD, 6 runs (102 atoms): 1,970 to 2,643 s each on 4 vCPUs (AMD EPYC).", "r²SCAN relaxation of the glass in our DFT code, 6 runs (102 atoms): 142 to 890 s each on 16 vCPUs (AMD EPYC, Intel Xeon).", "levels of the glass in our DFT code, once with HSE06 and twice with dielectric-dependent PBE0, 6 runs (102 atoms): 246 to 553 s each on 16 vCPUs (AMD EPYC).", "melt and quench of the film with PET-MAD, 16 runs (114 atoms): 677 to 2,527 s each on 4 vCPUs (AMD EPYC, Intel Xeon).", "relaxation of the sheet on the film with PET-MAD and D3, 16 runs (150 atoms): 354 to 750 s each on 4 vCPUs (AMD EPYC).", "r²SCAN+rVV10 relaxation of the stack in our DFT code, 16 runs (150 atoms): 63 to 152 s each on 16 vCPUs (AMD EPYC, Intel Xeon)."]}